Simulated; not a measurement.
{"formula": "BaZnMoF7", "space_group": "P2_1/c", "property": "magnetic ground state among collinear orders", "method": {"name": "r²SCAN+U (U = 2.7 eV on Mo)", "program": "dft", "known_error": "On oxides and halides with a U in our tests, it told rightly whether a magnet has a net moment or is an antiferromagnet in 158 of 184, missed measured ordered moments by 0.3 μB on average, and gave an order to 10 of 11 that really have none. Its competing phases and elements may have used any of our builds. Put on one zero, their energies agreed within 0.13 meV per atom in nine of ten, but about one magnetic run in fifty ended in another state."}, "notes": ["The moments are spins alone, and a site's is that within a sphere whose radius is about 0.4 of its atom's shortest bond. That holds only a third to three quarters of a 4d or 5d ion's spin.", "A label such as F3 counts that element's sites, in the structure's order.", "The gap in r²SCAN+U may be too narrow, but a U on Mo or W can also open a gap in a crystal that is really a metal."], "caution": "Some of these results are doubtful; see the notes after them.", "structure": {"cell": {"a": 5.665, "b": 10.07, "c": 9.752, "beta": 92.71}, "sites": [["Ba", "4e", 0.2383, 0.1768, 0.0049], ["Zn", "4e", 0.1883, 0.6062, 0.8081], ["Mo", "4e", 0.3053, 0.6099, 0.1829], ["F", "4e", 0.0084, 0.7111, 0.2455], ["F", "4e", 0.0995, 0.5409, 0.6282], ["F", "4e", 0.133, 0.0626, 0.6216], ["F", "4e", 0.2418, 0.7, 0.9915], ["F", "4e", 0.3712, 0.0484, 0.3805], ["F", "4e", 0.3971, 0.538, 0.3723], ["F", "4e", 0.477, 0.7169, 0.7461]], "relaxed_in": "r²SCAN+U (U = 2.7 eV on Mo)", "starting_structure": "a calculated one from the Materials Project"}, "values": {"magnetic_order": "antiferromagnetic", "kind_of_order_is_decided_in_this_method": false, "net_moment_μB_per_formula_unit": 0.0, "site_moments_μB": {"Mo": [1.71, -1.71], "F3": [0.03, -0.03], "F6": [0.04, -0.04]}, "list_of_orders": [{"order": "the ground state's order (spins opposed in all of the Mo–Mo pairs at 4.82 Å, all at 5.33 Å and none at 6.28 Å)", "energy_meV_per_magnetic_atom": -0.4}, {"order": "spins opposed in all of the Mo–Mo pairs at 4.82 Å, none at 5.33 Å and all at 6.28 Å", "energy_meV_per_magnetic_atom": -0.4}, {"order": "spins opposed in all of the Mo–Mo pairs at 4.82 Å, none at 5.33 Å and half at 6.28 Å", "energy_meV_per_magnetic_atom": -0.3}, {"order": "spins opposed in all of the Mo–Mo pairs at 4.82 Å, none at 5.33 Å and none at 6.28 Å", "energy_meV_per_magnetic_atom": -0.3}, {"order": "parallel spins", "energy_meV_per_magnetic_atom": 0}]}, "ground_state": {"method": "r²SCAN+U", "program": "dft", "energy_above_hull_meV_per_atom": 0}, "notes_on_the_results": {"notes": ["By their coarse meshes of k-points, the list's energies can be several meV off.", "The lowest orders that were compared lie within 1 meV per magnetic atom of each other, so in this method the crystal would order only below about 10 K, if at all, unless other pairs of spins couple more strongly.", "The magnetic order is undecided, since the lowest states are too close to rank with confidence. One of them has a net moment of 1.5 μB per formula unit, and the values are for another. Spins are opposed in all of the Mo–Mo pairs at 4.82 Å and in all at 5.33 Å. The spins form alternating (010) layers, 2.2 to 2.8 Å apart.", "This is the lowest state found from 14 collinear starts. The list's distances and energies, per Mo, are from rougher runs with fewer k-points, on the structure relaxed from parallel spins. With the full k-points, and relaxed only where that promised a gain, this state lies 0.4 meV per Mo below parallel spins. Relaxing this order promised next to no gain, so its structure is the one to which the parallel start relaxed. The gap depends on the order: in r²SCAN+U and on the same k-points, another state, with a net moment of 1.5 μB per formula unit, has a gap that is 0.10 eV narrower. In the rougher runs, an opposed order at −0.4 meV per Mo has a gap in r²SCAN+U that is 0.17 eV wider than parallel spins'. The list leaves out further states, from −0.3 up."]}}